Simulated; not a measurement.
{"formula": "Na3GdBr3Cl3", "space_group": "R3", "property": "effective masses", "method": {"name": "r²SCAN+rVV10 without spin–orbit coupling or phonons, as the bare bands' conductivity masses, averaged over each edge's carriers at 300 K", "program": "The DFT code and BoltzTraP2 26.3.1"}, "notes": ["A carrier's mass is the harmonic mean over directions.", "The distance to the next band is the least at one k-point, among the states within 0.1 eV of the edge.", "A density-of-states mass is that of one band with both spins which would hold as many carriers.", "Spin–orbit coupling on its heavy atoms can change the masses markedly.", "The moments are held in their order, which a real crystal may have lost at 300 K. Another order, even of nearly the same energy, can halve or double a heavy mass.", "Values are capped at 50 mₑ. A heavier mass is only rough, and the interpolation's noise can make it far too light.", "Coordinates of k are in the reciprocal axes of the conventional cell.", "The remaining notes are on the crystal's structure and ground state.", "The gap of a halide in r²SCAN+rVV10 is typically 25 to 35% too narrow, by our tests.", "r²SCAN+rVV10 can choose the wrong magnetic order, or give one to a crystal that really has none."], "caution": "Some of these results are doubtful; see the notes after them.", "values": {"electron_mass_mₑ": "over 50", "electron_masses_by_direction_mₑ": {"in the ab plane": "over 50", "along c": "over 50"}, "electron_density_of_states_mass_mₑ": 33, "effective_density_of_conduction_states_at_300_K_per_cm3": 4.7e+21, "conduction_bottom_at": "zone-boundary point k = (0.5, 0, 0.5)", "distance_to_the_next_conduction_band_of_its_spin_eV": 0.04, "distance_to_the_conduction_bottom_of_the_other_spin_eV": 1.19, "hole_mass_mₑ": 3.6, "hole_masses_by_direction_mₑ": {"in the ab plane": 2.5, "along c": 33}, "hole_density_of_states_mass_mₑ": 4.2, "effective_density_of_valence_states_at_300_K_per_cm3": 2.2e+20, "valence_top_at": "near k = (0, 0, 0.33)", "distance_to_the_next_valence_band_of_its_spin_eV": 0.0, "distance_to_the_valence_top_of_the_other_spin_eV": 0.05}, "structure": {"cell": {"a": 7.082, "c": 19.182}, "sites": [["Na", "3a", 0, 0, 0], ["Na", "3a", 0, 0, 0.1828], ["Na", "3a", 0, 0, 0.4828], ["Gd", "3a", 0, 0, 0.6866], ["Br", "9b", 0.025, 0.6682, 0.2592], ["Cl", "9b", 0.0313, 0.3396, 0.7576]], "relaxed_in": "r²SCAN+rVV10", "starting_structure": "a calculated one, made by putting other elements into a structure from the Materials Project or the Crystallography Open Database and relaxing it with the learned potential PET-OMat"}, "ground_state": {"method": "r²SCAN+rVV10", "program": "dft", "energy_above_hull_meV_per_atom": 31, "magnetic_order": "ferromagnetic", "kind_of_order_is_decided_in_this_method": false}, "notes_on_the_results": {"notes": ["Electrons, whose edge lies at the zone-boundary point k = (0.5, 0, 0.5): 5400 mₑ in the ab plane and 6800 along c, with a harmonic mean of 5800. Their density-of-states mass, that of one band with both spins which would hold as many carriers as all their valleys do, is 32.7 mₑ. At the edge's own wavevector, the next band of its spin lies 0.06 eV higher. Among the states within 0.1 eV of the edge, that vertical distance falls to about 0.04 eV. The other spin's edge lies about 1.19 eV higher.", "HSE06 puts the conduction bottom at zone-boundary point k = (0, 0.5, 1), so the electrons' masses may differ from these.", "The conduction bottom is probably gadolinium's empty 4f level, as it chiefly was in 161 of the 162 similar crystals with such heavy electrons whose edges we analysed. The electrons' masses then depend strongly on where that level falls, and in one repeat a second code's was nearly three times as heavy.", "The remaining notes are on the crystal's structure and ground state.", "The magnetic order is undecided, since the lowest states are too close to rank with confidence. The spins lie 7.1 Å or more apart and hardly couple, so they would be paramagnetic at all but the lowest temperatures."], "on_the_method": {"known_error": "We have no test on magnets or on bands as narrow as its electrons' and holes', whose masses depend strongly on the functional, and whose real carriers often hop as small polarons."}}, "run_times": {"this_property": ["r²SCAN+rVV10 single point with band energies, 6 runs (10 atoms, 200 k-points, spin-polarised): from 9 s (bands at 2 k-points) to 52 s (bands at 320 k-points) on 16 vCPUs, summing to 3.0 min.", "BoltzTraP2, band interpolation and Boltzmann transport (10 atoms, 13 bands, 399 irreducible k-points): 9 s on 4 vCPUs (AMD EPYC).", "Together these used 49 vCPU-minutes."]}}